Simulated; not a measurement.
{"material": "amorphous SiO₂/largely crystalline HfO₂ with an oxide layer of 75% Mg and 25% Sr", "family": "dipole layers between amorphous silica and largely crystalline hafnia", "design": {"dopant": "Sr", "codopant": "Mg", "share": 75}, "added_cations_1e14_per_cm2": {"Mg": 5.44, "Sr": 1.81}, "method": "Learned potentials made this structure. NEP89 quenched the two films, and PET-MAD relaxed them, and then, with every mass set to 25 u, melted the middle of the stack at 5000 K, held it at 3200 K for 4.5 ps, cooled it to 1400 K in 9 ps and then to 100 K, and relaxed it. r²SCAN at 500 eV (PAW, Γ point, dipole correction) then relaxed it for up to 12 steps, towards 0.12 eV/Å. Atoms tagged 0 stayed where the potentials put them, and those tagged 2 moved as one body. The undoped stacks' and crystalline oxides' values were calculated beforehand in the DFT code, with the same PAW files. A threshold shift is the vacuum step of a blank, which is the same stack with a layer of HfO₂, less this stack's.", "check_against_measurements": "This method missed its check: for six elements, differences between mean shifts were 0.32 V off, where 0.25 was allowed and predicting no change gives 0.44. That supports a large change's direction, and not its size. The other quantities are unchecked. Measured with Sr alone, in other stacks: the most negative of five caps of unknown dose (Kirsch et al., Applied Physics Letters, 2008), whose shifts were 0.25 to 0.6 V in size (Sivasubramani et al., VLSI Symposium 2007).", "limits": "There is no silicon channel, gate metal or fixed charge, and the layer was put at the interface by hand. The potentials have no explicit long-range electrostatics. PET-MAD's energies favour large dipoles more than r²SCAN's do, so it probably exaggerates differences between layers. The slab's free faces can set its gap. The melt's height is fixed by an assumed volume for each oxide, which the added thickness mostly repeats.", "note": "This is one small glass. Its step scatters from glass to glass by 0.6 to 1.2 V, depending on the layer, so only the mean of many is a prediction. A state's shares are as the DFT code divides it among the atoms, and another division would give other shares.", "zero_of_the_shifts": "The blank only adds HfO₂ to HfO₂, which should shift nothing, yet its vacuum step lies 0.26 ± 0.05 V from that of the stack with no layer, for an unknown cause. So the zero of these shifts is unsure by about that much, and those from the blank were mostly more negative than the measured ones.", "threshold_shift_of_all_cells_V": {"mean": -0.595, "standard_error": 0.08, "cells": 128, "mean_from_the_stack_with_no_layer": -0.33}, "r2SCAN": {"vacuum_step_hafnia_less_silica_eV": -0.728, "slab_gap_eV": 4.055, "highest_filled_state_shares": {"O": 0.95, "Si": 0.03, "Hf": 0.01, "Mg": 0.01, "Sr": 0.0}, "lowest_empty_state_shares": {"O": 0.59, "Si": 0.1, "Hf": 0.19, "Mg": 0.07, "Sr": 0.05}, "threshold_shift_V": -0.006, "largest_force_left_eV_per_angstrom": 0.073, "dopants": {"Mg": {"effective_coordination_number": 3.98, "oxygen_bond_angstrom": 1.98, "share_of_its_oxygens_on_Si": 0.58, "share_of_its_oxygens_on_Hf": 0.42}, "Sr": {"effective_coordination_number": 5.69, "oxygen_bond_angstrom": 2.548, "share_of_its_oxygens_on_Si": 0.69, "share_of_its_oxygens_on_Hf": 0.38}}, "Si_O_Si_bridges": 42, "oxygens_on_one_Si": 12, "O_O_bonds": 0}, "structure_from_the_learned_potentials": {"cell_angstrom": [10.5, 10.5, 28.0], "elements": "O O Si O O O O O O O Si O O O Si Si O O Si Si O O Si Si O O Si O Si Si O Si Si Si Si Si O Si Si O Si O Si O O O O O Si O O O O O O Si O O O O O O O Si O O Si O O O O O O Hf Hf Hf O O O Hf O O O O O Hf O O O Hf Hf Hf O O O Hf O O O O O Hf O O O O O O O Hf O O O O Hf O Hf O O Hf Hf O O O Hf O O O O O Hf O Hf Hf Hf Hf O Hf O O O Hf O Hf O Mg O Mg O O O Sr Sr Mg Mg Mg O O Mg O", "tags": "1010001011010010111101101000001110001111111110101111000010000010000101112211222121112211111212222121121221212212111112122111222222211112111222211111111111111111", "positions_angstrom": [[8.654, 8.955, 9.987], [10.096, 2.97, 6.034], [2.13, 0.477, 11.084], [10.276, 7.886, 8.157], [8.275, 9.634, 7.514], [0.673, 5.413, 7.276], [8.358, 5.081, 10.209], [6.567, 9.819, 5.369], [1.016, 6.205, 9.699], [0.98, 0.912, 12.115], [7.968, 6.648, 6.383], [1.921, 5.118, 16.929], [10.433, 0.871, 7.578], [6.603, 4.826, 8.375], [4.752, 6.656, 11.401], [10.237, 1.318, 6.024], [10.208, 5.618, 13.589], [10.029, 0.54, 14.259], [10.148, 0.214, 12.719], [2.168, 5.49, 10.581], [8.426, 7.992, 5.527], [3.067, 1.814, 10.875], [5.952, 4.56, 12.833], [3.906, 7.888, 7.933], [3.312, 6.602, 10.685], [9.047, 0.356, 5.399], [1.273, 0.52, 8.409], [5.052, 3.951, 6.553], [8.095, 9.594, 5.901], [8.754, 8.41, 8.465], [6.215, 4.062, 11.241], [4.599, 9.344, 10.772], [3.015, 2.696, 9.494], [2.573, 0.771, 5.87], [4.541, 2.48, 7.004], [5.128, 10.182, 6.034], [5.716, 10.498, 10.776], [5.903, 10.105, 15.503], [8.843, 8.952, 11.635], [10.341, 9.068, 12.385], [6.76, 5.046, 10.009], [4.998, 8.185, 11.832], [0.347, 4.388, 12.71], [2.816, 4.248, 9.761], [1.709, 5.02, 12.042], [2.347, 10.496, 7.305], [6.741, 9.748, 16.911], [4.578, 6.407, 7.784], [9.138, 3.644, 10.035], [7.04, 5.526, 13.523], [5.952, 6.406, 10.336], [0.744, 3.444, 14.0], [7.896, 7.128, 7.952], [5.435, 1.147, 6.716], [3.135, 2.264, 6.208], [9.962, 4.317, 6.996], [8.231, 2.357, 10.113], [4.354, 2.448, 8.611], [2.32, 7.533, 7.694], [6.473, 6.124, 6.026], [8.878, 5.3, 6.273], [1.109, 0.936, 5.189], [4.16, 8.711, 9.341], [0.96, 6.769, 8.169], [9.624, 3.639, 8.443], [4.681, 8.892, 6.919], [5.628, 5.337, 7.176], [1.726, 2.063, 8.771], [3.78, 10.468, 5.11], [7.87, 8.019, 12.353], [10.136, 3.691, 11.388], [1.35, 10.261, 9.817], [5.701, 5.608, 20.879], [6.956, 2.106, 22.461], [8.497, 3.855, 17.547], [5.947, 2.182, 18.754], [8.424, 5.61, 21.066], [5.702, 2.107, 20.879], [5.664, 0.358, 22.836], [2.994, 7.227, 16.962], [5.662, 7.363, 22.835], [2.316, 2.048, 17.216], [2.027, 7.082, 15.271], [8.488, 7.28, 15.347], [0.409, 3.859, 22.827], [9.541, 7.359, 21.354], [1.857, 3.789, 19.071], [9.81, 7.275, 19.145], [5.762, 8.832, 14.577], [3.196, 0.156, 17.337], [8.427, 0.367, 17.7], [6.958, 9.105, 22.461], [5.619, 3.275, 13.734], [3.177, 2.109, 21.075], [5.705, 9.104, 20.877], [9.539, 3.859, 21.353], [0.41, 0.358, 22.828], [8.456, 3.582, 15.455], [8.426, 9.108, 21.067], [4.537, 3.874, 19.265], [9.82, 3.823, 19.15], [4.288, 7.361, 21.365], [7.068, 0.339, 19.143], [8.106, 7.357, 22.884], [2.851, 3.859, 22.887], [4.649, 7.335, 19.341], [5.663, 3.861, 22.836], [4.401, 5.681, 17.276], [8.104, 3.859, 22.879], [1.701, 9.108, 22.461], [1.781, 0.24, 18.975], [0.409, 7.358, 22.828], [4.508, 0.45, 18.976], [9.529, 9.102, 17.258], [5.856, 5.7, 18.729], [5.007, 2.763, 16.998], [0.8, 2.021, 18.737], [0.452, 5.603, 20.871], [7.296, 5.505, 17.193], [1.702, 5.606, 22.459], [6.958, 5.609, 22.46], [1.775, 7.263, 18.576], [7.041, 7.538, 18.628], [4.388, 0.307, 15.683], [9.54, 0.36, 21.355], [3.174, 9.111, 21.075], [2.85, 0.359, 22.89], [3.175, 5.61, 21.073], [0.449, 2.107, 20.873], [8.105, 0.357, 22.882], [4.29, 0.36, 21.366], [9.791, 0.337, 19.218], [8.558, 7.163, 17.346], [0.593, 9.06, 18.68], [5.72, 9.089, 18.747], [4.291, 3.861, 21.364], [9.864, 5.532, 17.122], [3.363, 3.816, 17.606], [1.744, 9.266, 16.913], [0.451, 9.104, 20.873], [8.422, 2.108, 21.067], [1.703, 2.108, 22.459], [2.849, 7.359, 22.888], [0.693, 5.48, 18.707], [7.053, 3.887, 19.04], [7.458, 0.725, 10.375], [8.712, 0.161, 11.852], [1.165, 5.325, 15.091], [3.258, 9.944, 11.587], [7.414, 2.078, 17.287], [4.694, 5.615, 12.626], [0.163, 8.569, 14.945], [4.965, 1.051, 13.081], [6.51, 2.665, 15.454], [8.578, 5.374, 14.643], [6.966, 7.522, 13.94], [9.961, 1.953, 17.151], [6.71, 0.828, 14.789], [10.014, 2.33, 15.121], [4.258, 8.81, 17.347]]}, "structure_after_r2SCAN": {"cell_angstrom": [10.5, 10.5, 28.0], "elements": "O O Si O O O O O O O Si O O O Si Si O O Si Si O O Si Si O O Si O Si Si O Si Si Si Si Si O Si Si O Si O Si O O O O O Si O O O O O O Si O O O O O O O Si O O Si O O O O O O Hf Hf Hf O O O Hf O O O O O Hf O O O Hf Hf Hf O O O Hf O O O O O Hf O O O O O O O Hf O O O O Hf O Hf O O Hf Hf O O O Hf O O O O O Hf O Hf Hf Hf Hf O Hf O O O Hf O Hf O Mg O Mg O O O Sr Sr Mg Mg Mg O O Mg O", "tags": "1010001011010010111101101000001110001111111110101111000010000010000101112211222121112211111212222121121221212212111112122111222222211112111222211111111111111111", "positions_angstrom": [[8.587, 8.882, 9.976], [10.096, 2.97, 6.034], [2.071, 0.377, 11.045], [10.276, 7.886, 8.157], [8.275, 9.634, 7.514], [0.673, 5.413, 7.276], [8.319, 4.919, 10.28], [6.567, 9.819, 5.369], [1.04, 6.189, 9.696], [0.928, 0.765, 12.099], [7.968, 6.648, 6.383], [2.05, 4.568, 16.711], [10.433, 0.871, 7.578], [6.603, 4.826, 8.375], [4.763, 6.56, 11.449], [10.237, 1.318, 6.024], [10.224, 5.267, 13.51], [10.128, 0.086, 14.248], [10.173, -0.071, 12.682], [2.183, 5.432, 10.554], [8.426, 7.992, 5.527], [3.013, 1.722, 10.865], [5.915, 4.285, 12.699], [3.906, 7.888, 7.933], [3.326, 6.53, 10.728], [9.047, 0.356, 5.399], [1.273, 0.52, 8.409], [5.052, 3.951, 6.553], [8.095, 9.594, 5.901], [8.754, 8.41, 8.465], [6.077, 3.858, 11.081], [4.546, 9.266, 10.814], [3.019, 2.652, 9.499], [2.573, 0.771, 5.87], [4.541, 2.48, 7.004], [5.128, 10.182, 6.034], [5.575, 10.486, 10.894], [5.811, 9.536, 15.16], [8.798, 8.784, 11.58], [10.362, 8.84, 12.19], [6.735, 4.941, 10.003], [4.973, 8.104, 11.845], [0.429, 4.12, 12.598], [2.841, 4.21, 9.722], [1.75, 4.857, 11.982], [2.347, 10.496, 7.305], [6.697, 9.341, 16.583], [4.578, 6.407, 7.784], [9.129, 3.518, 10.007], [7.144, 5.108, 13.303], [5.974, 6.307, 10.4], [0.855, 3.104, 13.832], [7.896, 7.128, 7.952], [5.435, 1.147, 6.716], [3.135, 2.264, 6.208], [9.962, 4.317, 6.996], [8.245, 2.218, 10.073], [4.354, 2.448, 8.611], [2.32, 7.533, 7.694], [6.473, 6.124, 6.026], [8.878, 5.3, 6.273], [1.109, 0.936, 5.189], [4.158, 8.679, 9.35], [0.96, 6.769, 8.169], [9.624, 3.639, 8.443], [4.681, 8.892, 6.919], [5.628, 5.337, 7.176], [1.721, 2.049, 8.774], [3.78, 10.468, 5.11], [7.892, 7.799, 12.308], [10.22, 3.487, 11.264], [1.306, 10.198, 9.772], [5.773, 4.997, 20.544], [7.028, 1.495, 22.126], [8.575, 3.236, 17.261], [6.006, 1.559, 18.418], [8.496, 4.999, 20.731], [5.774, 1.496, 20.544], [5.736, -0.254, 22.5], [3.113, 6.617, 16.692], [5.734, 6.752, 22.5], [2.341, 1.472, 16.88], [2.077, 6.529, 15.057], [8.561, 6.777, 15.124], [0.481, 3.248, 22.492], [9.612, 6.747, 21.019], [1.948, 3.186, 18.782], [9.891, 6.651, 18.818], [5.707, 8.103, 14.516], [3.204, -0.434, 17.055], [8.484, -0.215, 17.375], [7.03, 8.494, 22.126], [5.588, 2.981, 13.575], [3.248, 1.498, 20.74], [5.776, 8.492, 20.542], [9.61, 3.247, 21.018], [0.482, -0.253, 22.493], [8.528, 3.007, 15.145], [8.498, 8.496, 20.732], [4.622, 3.252, 18.927], [9.901, 3.269, 18.837], [4.36, 6.75, 21.03], [7.164, -0.258, 18.841], [8.177, 6.746, 22.549], [2.922, 3.248, 22.552], [4.713, 6.714, 18.985], [5.734, 3.25, 22.501], [4.524, 5.056, 16.93], [8.175, 3.247, 22.544], [1.773, 8.496, 22.125], [1.856, -0.34, 18.699], [0.48, 6.747, 22.493], [4.577, -0.128, 18.669], [9.553, 8.519, 16.967], [5.942, 5.107, 18.393], [5.049, 2.114, 16.653], [0.875, 1.44, 18.445], [0.524, 4.991, 20.536], [7.414, 4.909, 16.883], [1.774, 4.995, 22.124], [7.029, 4.997, 22.125], [1.848, 6.698, 18.272], [7.089, 6.978, 18.259], [4.264, -0.304, 15.322], [9.611, -0.252, 21.02], [3.246, 8.5, 20.74], [2.921, -0.252, 22.555], [3.246, 4.999, 20.738], [0.52, 1.495, 20.538], [8.177, -0.254, 22.547], [4.362, -0.252, 21.031], [9.866, -0.247, 18.882], [8.655, 6.573, 17.081], [0.651, 8.489, 18.358], [5.778, 8.522, 18.416], [4.362, 3.25, 21.028], [10.006, 4.928, 16.729], [3.445, 3.204, 17.299], [1.737, 8.736, 16.609], [0.523, 8.493, 20.538], [8.494, 1.496, 20.731], [1.775, 1.497, 22.124], [2.92, 6.748, 22.553], [0.796, 4.894, 18.412], [7.125, 3.267, 18.709], [7.295, 0.796, 10.717], [8.691, -0.025, 11.924], [1.063, 4.854, 15.054], [3.143, 9.805, 11.577], [7.474, 1.488, 16.937], [4.743, 5.46, 12.631], [0.226, 7.978, 14.614], [4.445, 0.944, 13.185], [6.619, 2.099, 15.133], [8.591, 4.854, 14.494], [7.067, 7.04, 13.815], [10.006, 1.446, 16.9], [6.5, 0.278, 14.347], [10.19, 1.905, 14.946], [4.272, 8.264, 17.083]]}, "run_times": ["melt and quench of 2 cells with the learned potential PET-MAD, 64 runs (160 atoms): 2,382 to 5,599 s each on 4 vCPUs (AMD EPYC, Intel Xeon).", "r²SCAN relaxation, 128 runs (160 atoms): 110 to 929 s each on 16 vCPUs (AMD EPYC, Intel Xeon).", "HSE06 single point, 4 runs (160 atoms): 426 to 671 s each on 16 vCPUs (AMD EPYC)."]}